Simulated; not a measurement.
{"formula": "LaSe2", "space_group": "P2_1/c", "property": "point defect", "of": {"defect": "I on Se's site", "site": ["Se", "4e", 0.4978, 0.6762, 0.384]}, "method": {"name": "r²SCAN+rVV10 supercell at one k-point, searched from several starting structures in PBEsol, corrected for its size, and set against HSE06's band edges", "program": "VASP 6.6.1, with our DFT code for the band edges and the permittivity, and pydefect 0.10.1 for the correction", "known_error": "Twenty donors' levels were 0.15 eV from measured ones on average, but the seven deeper than 0.1 eV were 0.4 off and the worst 1.4; formation energies were 0.5 eV off for Schottky and Frenkel pairs, nearly all in halides, and a like calculation of neutral oxygen vacancies was 0.8 eV off."}, "notes": ["I₂ is taken as no richer than at 1000 K and 1 bar, and all else is at 0 K.", "Only the nearest neighbours are listed, so longer bonds may be left out."], "caution": "Some of these results are doubtful; see the notes after them.", "structure": {"cell": {"a": 8.585, "b": 4.262, "c": 8.516, "beta": 90.16}, "sites": [["La", "4e", 0.2236, 0.2211, 0.3727], ["Se", "4e", 0.1344, 0.7418, 0.1253], ["Se", "4e", 0.4978, 0.6762, 0.384]], "relaxed_in": "r²SCAN+rVV10", "starting_structure": "a calculated one from the Materials Project"}, "values": {"host_band_gap_eV": 0.68, "stable_charges": [1, 0], "further_charges_may_be_stable": true, "transition_levels": [{"charges": "+1/0", "above_valence_band_eV": 0.67, "below_conduction_band_eV": 0.01, "kind": "shallow donor"}], "formation_energy_with_fermi_level_at_valence_band_top_eV": {"+1": 1.12, "0": 1.78}, "formation_energy_with_fermi_level_in_mid_gap_eV": 1.45, "growth_for_these_energies": {"favours_the_defect": "most", "chemical_potentials_from_elements_at_0_K_eV": {"I": -1.06, "Se": -0.32}, "in_equilibrium_with": ["I₂ gas at 1000 K and 1 bar", "solid La₁₀Se₁₉ from the Materials Project"]}}, "ground_state": {"method": "r²SCAN+rVV10", "program": "our DFT code", "energy_above_hull_meV_per_atom": 0, "magnetic_order": "none"}, "notes_on_the_results": {"notes": ["Charges from +1 to −1 were calculated, in a supercell of 48 atoms whose images lie 12.0 Å apart. There, at one mean-value k-point, away from Γ, VASP relaxed nine defect structures with PBEsol, and then, with r²SCAN+rVV10, the best at each charge that the defect held. A relaxation stops, often at its first step in the second functional, once it is predicted to gain under 4 meV more in the first or 8 meV in the second, and that gain is counted. One that runs out of steps may have up to 50 meV left. The size correction (after Kumagai and Oba) uses a static permittivity of 17 to 41 by axis. Of two sites it is on the one that is lowest at a charge of +1, by 0.03 eV in PBEsol. Its other charges were started only there, and on another site its levels may differ.", "Aligned by the mean electrostatic potential, HSE06's valence-band top lies 0.18 eV below r²SCAN+rVV10's, and its conduction-band bottom 0.05 eV above r²SCAN+rVV10's, whose gap is 0.44 eV with the supercell's settings. Unless it is said below, a deep level stays put while those edges move, so its depth changes by that edge's shift.", "The level (+1/0) is shallow: no deeper state of its electron was found by a search that began in PBEsol, and a hydrogen-like model with a calculated band mass of 0.41 free-electron masses binds it by under 0.01 eV.", "At a charge of +1, it has 7 Se at 3.12 to 3.76 Å and 4 La at 3.19 to 3.34 Å, where Se had 7 Se at 2.48 to 3.82 Å and 4 La at 3.05 to 3.31 Å.", "Much of the conduction-band bottom lies on La, whose 4f levels r²SCAN+rVV10 misplaces, so the defect's levels are less sure than usual. At a charge of −1 the extra electrons spread widely from each of the search's usual starting structures that settled in PBEsol, whose conduction band lies too low. So four distorted starting structures were relaxed again at a k-point where that band lies 0.13 eV higher. The lowest structure that kept those electrons localised gave no such state back at the usual k-point, with its atoms held. A DX centre isn't ruled out.", "The remaining notes are on the crystal's structure and ground state.", "In r²SCAN+rVV10, a gap as narrow as this crystal's is often half the real one, or less."]}, "run_times": {"this_property": ["Our DFT code, r²SCAN single point, 2 runs (12 atoms): 10 s (36 k-points) and 18 s (108 k-points) on 4 vCPUs (AMD EPYC).", "Our DFT code, r²SCAN single point with band energies (12 atoms, 72 k-points, bands at 147 k-points): 20 s on 16 vCPUs (AMD EPYC).", "Our DFT code, r²SCAN single point with band energies, 3 runs (12 atoms, 72 k-points): from 13 s (bands at 4 k-points) to 19 s (bands at 31 k-points) on 4 vCPUs (AMD EPYC), summing to 49 s.", "Our DFT code, HSE06 single point with band energies (12 atoms, 72 k-points, bands at 2 k-points): 6.6 min on 16 vCPUs (AMD EPYC).", "Our DFT code, r²SCAN DFPT Γ-point phonons, permittivity and Born charges with their ground state (12 atoms, 72 k-points, 270-point k-mesh for the density and further k-points of its own for the field's response): 4.4 min on 16 vCPUs (AMD EPYC).", "pydefect, finite-size charge corrections, 9 runs: 2 s each on 4 vCPUs (AMD EPYC), summing to 18 s.", "Its runs, timed or not, include those on the perfect crystal, and any on an element, but not those behind its hull of competing phases."]}}